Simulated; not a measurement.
{"formula": "Ba3SrMo4O16", "space_group": "P1", "property": "electric field gradients and quadrupole couplings", "method": {"name": "r²SCAN", "program": "dft", "known_error": "In our tests on 74 crystals, 83 quadrupole couplings of various elements lay typically 10% from the measured ones, and within 25% four times in five, though small ones can be far off."}, "notes": ["The gradients are for atoms at rest. Vzz is the tensor's principal value of largest size. A coupling is the size of eQVzz/h, for the isotope's tabulated quadrupole moment Q (Stone, IAEA, INDC(NDS)-0833, 2021). A site's number counts its element's sites in the structure's order.", "The remaining notes are on the crystal's structure and ground state.", "In a wide-gap oxide of Ti, V, Nb, Ta, Mo or W, the gap in r²SCAN is typically 0 to 15% below the measured edge of absorption, by our tests."], "structure": {"cell": {"a": 5.561, "b": 7.418, "c": 10.814, "alpha": 72.61, "beta": 75.07, "gamma": 68}, "sites": [["Ba", "1a", 0, 0, 0], ["Ba", "1a", 0.0032, 0.5022, 0.4957], ["Ba", "1a", 0.7504, 0.6244, 0.8725], ["Sr", "1a", 0.7507, 0.1268, 0.3742], ["Mo", "1a", 0.2505, 0.3705, 0.1279], ["Mo", "1a", 0.2509, 0.8815, 0.6182], ["Mo", "1a", 0.5009, 0.755, 0.2526], ["Mo", "1a", 0.5023, 0.2474, 0.743], ["O", "1a", 0.0366, 0.1095, 0.5401], ["O", "1a", 0.0513, 0.6073, 0.0522], ["O", "1a", 0.081, 0.1981, 0.1547], ["O", "1a", 0.1098, 0.6926, 0.6445], ["O", "1a", 0.1848, 0.8163, 0.3503], ["O", "1a", 0.19, 0.3037, 0.8444], ["O", "1a", 0.2941, 0.8854, 0.774], ["O", "1a", 0.3152, 0.3676, 0.2806], ["O", "1a", 0.461, 0.7572, 0.0948], ["O", "1a", 0.4605, 0.2431, 0.5867], ["O", "1a", 0.5539, 0.3141, 0.0201], ["O", "1a", 0.5649, 0.8333, 0.5175], ["O", "1a", 0.6545, 0.4285, 0.7215], ["O", "1a", 0.6596, 0.9318, 0.2333], ["O", "1a", 0.6961, 0.5156, 0.3288], ["O", "1a", 0.7055, 0.0152, 0.8218]], "relaxed_in": "r²SCAN", "starting_structure": "a calculated one from the Materials Project"}, "values": {"sites": {"Ba1": {"Vzz_1e21_V_per_m2": -5.41, "asymmetry": 0.41, "isotope": "137Ba", "quadrupole_coupling_size_MHz": 30.9, "highest_NQR_line_MHz": 15.9}, "Ba2": {"Vzz_1e21_V_per_m2": -5.97, "asymmetry": 0.35, "isotope": "137Ba", "quadrupole_coupling_size_MHz": 34.1, "highest_NQR_line_MHz": 17.4}, "Ba3": {"Vzz_1e21_V_per_m2": -7.41, "asymmetry": 0.06, "isotope": "137Ba", "quadrupole_coupling_size_MHz": 42.3, "highest_NQR_line_MHz": 21.2}, "Sr": {"Vzz_1e21_V_per_m2": -2.38, "asymmetry": 0.19, "isotope": "87Sr", "quadrupole_coupling_size_MHz": 17.6, "highest_NQR_line_MHz": 2.92}, "Mo1": {"Vzz_1e21_V_per_m2": 5.13, "asymmetry": 0.07, "isotope": "95Mo", "quadrupole_coupling_size_MHz": 2.73, "highest_NQR_line_MHz": 0.818}, "Mo2": {"Vzz_1e21_V_per_m2": 5.16, "asymmetry": 0.15, "isotope": "95Mo", "quadrupole_coupling_size_MHz": 2.75, "highest_NQR_line_MHz": 0.82}, "Mo3": {"Vzz_1e21_V_per_m2": 2.88, "asymmetry": 0.16, "isotope": "95Mo", "quadrupole_coupling_size_MHz": 1.53, "highest_NQR_line_MHz": 0.458}, "Mo4": {"Vzz_1e21_V_per_m2": 3.36, "asymmetry": 0.27, "isotope": "95Mo", "quadrupole_coupling_size_MHz": 1.79, "highest_NQR_line_MHz": 0.528}, "O1": {"Vzz_1e21_V_per_m2": 2.26, "asymmetry": 0.44, "Vzz_axis": "towards a neighbouring Mo", "isotope": "17O", "quadrupole_coupling_size_MHz": 1.4, "highest_NQR_line_MHz": 0.405}, "O2": {"Vzz_1e21_V_per_m2": 2.11, "asymmetry": 0.43, "Vzz_axis": "towards a neighbouring Mo", "isotope": "17O", "quadrupole_coupling_size_MHz": 1.31, "highest_NQR_line_MHz": 0.379}, "O3": {"Vzz_1e21_V_per_m2": 2.1, "asymmetry": 0.37, "Vzz_axis": "towards a neighbouring Mo", "isotope": "17O", "quadrupole_coupling_size_MHz": 1.3, "highest_NQR_line_MHz": 0.38}, "O4": {"Vzz_1e21_V_per_m2": 2.26, "asymmetry": 0.51, "Vzz_axis": "towards a neighbouring Mo", "isotope": "17O", "quadrupole_coupling_size_MHz": 1.4, "highest_NQR_line_MHz": 0.4}, "O5": {"Vzz_1e21_V_per_m2": 2.24, "asymmetry": 0.35, "Vzz_axis": "towards a neighbouring Mo", "isotope": "17O", "quadrupole_coupling_size_MHz": 1.38, "highest_NQR_line_MHz": 0.406}, "O6": {"Vzz_1e21_V_per_m2": 2.29, "asymmetry": 0.19, "Vzz_axis": "towards a neighbouring Mo", "isotope": "17O", "quadrupole_coupling_size_MHz": 1.42, "highest_NQR_line_MHz": 0.422}, "O7": {"Vzz_1e21_V_per_m2": 2.25, "asymmetry": 0.43, "Vzz_axis": "towards a neighbouring Mo", "isotope": "17O", "quadrupole_coupling_size_MHz": 1.4, "highest_NQR_line_MHz": 0.405}, "O8": {"Vzz_1e21_V_per_m2": 2.1, "asymmetry": 0.46, "Vzz_axis": "towards a neighbouring Mo", "isotope": "17O", "quadrupole_coupling_size_MHz": 1.3, "highest_NQR_line_MHz": 0.376}, "O9": {"Vzz_1e21_V_per_m2": 2.16, "asymmetry": 0.27, "Vzz_axis": "towards a neighbouring Mo", "isotope": "17O", "quadrupole_coupling_size_MHz": 1.34, "highest_NQR_line_MHz": 0.396}, "O10": {"Vzz_1e21_V_per_m2": 2.36, "asymmetry": 0.26, "Vzz_axis": "towards a neighbouring Mo", "isotope": "17O", "quadrupole_coupling_size_MHz": 1.46, "highest_NQR_line_MHz": 0.432}, "O11": {"Vzz_1e21_V_per_m2": 2.18, "asymmetry": 0.54, "Vzz_axis": "towards a neighbouring Mo", "isotope": "17O", "quadrupole_coupling_size_MHz": 1.35, "highest_NQR_line_MHz": 0.386}, "O12": {"Vzz_1e21_V_per_m2": 2.17, "asymmetry": 0.38, "Vzz_axis": "towards a neighbouring Mo", "isotope": "17O", "quadrupole_coupling_size_MHz": 1.35, "highest_NQR_line_MHz": 0.393}, "O13": {"Vzz_1e21_V_per_m2": 2.24, "asymmetry": 0.27, "Vzz_axis": "towards a neighbouring Mo", "isotope": "17O", "quadrupole_coupling_size_MHz": 1.39, "highest_NQR_line_MHz": 0.411}, "O14": {"Vzz_1e21_V_per_m2": 2.28, "asymmetry": 0.32, "Vzz_axis": "towards a neighbouring Mo", "isotope": "17O", "quadrupole_coupling_size_MHz": 1.41, "highest_NQR_line_MHz": 0.415}, "O15": {"Vzz_1e21_V_per_m2": 2.33, "asymmetry": 0.2, "Vzz_axis": "towards a neighbouring Mo", "isotope": "17O", "quadrupole_coupling_size_MHz": 1.44, "highest_NQR_line_MHz": 0.429}, "O16": {"Vzz_1e21_V_per_m2": 2.2, "asymmetry": 0.33, "Vzz_axis": "towards a neighbouring Mo", "isotope": "17O", "quadrupole_coupling_size_MHz": 1.36, "highest_NQR_line_MHz": 0.399}}}, "ground_state": {"method": "r²SCAN", "program": "dft", "energy_above_hull_meV_per_atom": 5, "magnetic_order": "none"}, "notes_on_the_results": {"notes": ["By Löwdin's projections, O10's p orbital along the axis of Vzz holds 1.54 electrons, and the two across it 1.65 each on average; O15's p orbital along the axis of Vzz holds 1.54 electrons, and the two across it 1.64 each on average; O6's p orbital along the axis of Vzz holds 1.54 electrons, and the two across it 1.65 each on average. These counts move charge from anions to cations, so they compare only between sites with like neighbours, and to about 0.03 electron. In our tests an imbalance of under 0.2 electron followed the gradient poorly."]}, "run_times": {"this_property": ["r²SCAN single point with electric field gradients (24 atoms, 105 k-points): 24 s on 16 vCPUs (AMD EPYC).", "r²SCAN single point (24 atoms, 105 k-points): 34 s on 16 vCPUs (AMD EPYC).", "Together these used 15 vCPU-minutes."]}}